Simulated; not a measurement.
{"step": "Al(EtCp)I* → Al(EtCp)* + I*", "abbreviations": {"EtCp": "ethylcyclopentadienyl, C7H9"}, "face": "Ni₂Al₃(10-11)", "about": "Part of a network of reactions for the thermal atomic layer deposition of Ni2Al3 on itself. The slab was cut from the crystal at rev-vdW-DF2's lattice (a = 4.023, c = 4.895 Å), and is 8.5 Å thick, with its lowest 56% of atoms held and Al outermost. In rev-vdW-DF2 it had the lowest surface energy of 27 endings of 9 low-index faces that aren't polar, each in its smallest cell, at chemical potentials midway between those of the film's equilibria with its two neighbouring solids. In rev-vdW-DF2's tests of this slab with Cl, CO and an adatom, a finer k-mesh than the energies' moved an energy of adsorption by up to 0.01 eV (0.9%), a wider cell (where the site was the same) by 0.01 eV (0.9%), and more held layers by 0.04 eV (2.9%), where the percentages are of those energies' mean size.", "method": "Plane-wave PAW DFT in our DFT code. rev-vdW-DF2 made the structures and vibrations, from starts that learned potentials proposed, and r²SCAN+rVV10, optB88-vdW and RPBE are single points on those structures. optB88-vdW is close kin to rev-vdW-DF2, so their agreement shows little, and RPBE has no dispersion, so it binds large fragments too weakly. A star marks what is adsorbed. Each fragment is alone in its cell on a clean face, where a film that grows is crowded and rough. Energies are electronic, with no zero-point energy unless they say so. The slab is Al60Ni30, with its lowest 50 atoms held, in a cell of 1.21 nm² by 27.5 Å, with a dipole correction. Its k-mesh is 2×2 shifted for structures and 3×3 for energies, which are extrapolated from a Gaussian smearing of 0.2 eV. Each energy had a search for lower electronic states. rev-vdW-DF2's also tested for a magnet, and the other methods have spin only where it found one. Wavenumbers are with the slab held still, so by the reduced mass the stretch of a bond to one of its atoms is too low, by up to about half where that atom is much the lighter. Reactants and products are each at their lowest found, and apart, from runs that aren't among those timed here. Atoms count as bonded within 1.22 times the sum of their covalent radii plus 0.1 Å, and hollows of different stacking aren't told apart.", "search": "The learned potential PET-MAD began 18 scans and 40 guesses with the bonds half made, and refined the lowest, which it also tried at 24 other places. Another learned potential climbed from 32 copies of the lowest tops. DFT tried 3 of the lowest paths, and a lower one may exist. Moves between sites and conformers are taken to be faster than the step. One calculator jumped between all these structures, which is the likely cause of any warning on its trajectory's energy.", "known_errors": ["Against 15 barriers of small molecules on Ru, Rh, Ir and NiAl, derived from measurements (three are those of functionals that match molecular beams, one of them RPBE), the mean absolute error was 0.41 eV (46% of the mean size) in rev-vdW-DF2, 0.50 (55%) in r²SCAN+rVV10, 0.35 (39%) in optB88-vdW and 0.16 (18%) in RPBE. On average rev-vdW-DF2 put the 7 from the gas 0.56 eV (77%) too low, the 5 splittings on the surface 0.29 eV (31%) too low and the 3 recombinations 0.28 eV (22%) too high. In rev-vdW-DF2, 29 differences between them of over 0.2 eV (0.87 on average) were 58% off, and 86% had the right sign. So rev-vdW-DF2 missed our pass mark (0.2 eV and 25%, with differences under 50% off and 85% right in sign). RPBE met it. Trends between faces are barely tested. No measured case had a halogen, a precursor or a large ligand, or was on Mo or a silicide.", "In all 26 whole reactions that were checked against tabulated enthalpies (of metal halides, carbonyls and RuO₄), all four methods put the way from the gaseous precursor to the film too far uphill, by a mean 1.6 to 1.9 eV a molecule (47% to 57% of the mean size). Their spread doesn't show this error, and how it's shared among the steps is unknown.", "A random 162 steps were searched again on PET-MAD alone, about three times as hard and from another seed. In rev-vdW-DF2 its top was over 0.1 eV lower (about 14% of a typical barrier) in 24, and that much higher in 11. Only 10 of the lower ones were converged saddles that lead to the products, and those were at most 0.5 eV lower.", "As a test of the program alone, VASP made r²SCAN+rVV10 single points on the same structures for 1099 steps of smaller fragments without spin. Its barriers differed from our DFT code's by a mean 0.004 eV (0.6% of their mean size), and by at most 0.03."], "outcome": "The top is a saddle that was converged on DFT's forces, with a negative curvature along its mode. DFT relaxations from its two sides gave the structures before and after it. Those could stop at 0.05 eV/Å, so either may be a shelf and no true minimum.", "top_above_the_reactants_eV": {"rev-vdW-DF2": 0.06, "r²SCAN+rVV10": 0.06, "optB88-vdW": 0.07, "RPBE": 0.08, "range": "0.02 eV, of values near zero (0.01 eV without RPBE)"}, "reaction_energy_eV": {"rev-vdW-DF2": -0.28, "r²SCAN+rVV10": -0.31, "optB88-vdW": -0.24, "RPBE": -0.81, "range": "0.57 eV, 139% of their mean size (0.07 eV without RPBE)", "signs": "agree"}, "rates": {"about": "By transition-state theory, at kT/h over the highest in free energy of the top and the two sides, with no tunnelling, diffusion or count of equivalent paths. Where two fragments meet, a constant is per site, and is to be multiplied by both coverages. The adsorbate's atoms vibrate harmonically on a rigid slab, with imaginary modes and those under 50 cm⁻¹ raised to that, which understates the entropy of what is loosely bound.", "°C": [200, 300, 400], "forward": {"rev-vdW-DF2_zero_point_change_to_the_top_eV": 0.0, "rev-vdW-DF2_prefactor_over_the_top_at_300_°C_per_s": "1.4e+12", "log10_rate_constant_per_s": {"rev-vdW-DF2": [11.5, 11.6, 11.7], "r²SCAN+rVV10": [11.6, 11.7, 11.7], "optB88-vdW": [11.4, 11.6, 11.7], "RPBE": [11.3, 11.4, 11.6], "range": [0.3, 0.3, 0.1], "range_without_RPBE": [0.2, 0.1, 0.0]}}, "backward": {"rev-vdW-DF2_zero_point_change_to_the_top_eV": -0.07, "rev-vdW-DF2_prefactor_over_the_top_at_300_°C_per_s": "9.8e+10", "log10_rate_constant_per_s": {"rev-vdW-DF2": [8.1, 8.5, 8.9], "r²SCAN+rVV10": [7.8, 8.3, 8.7], "optB88-vdW": [8.5, 8.9, 9.2], "RPBE": [2.2, 3.7, 4.8], "range": [6.3, 5.2, 4.4], "range_without_RPBE": [0.7, 0.6, 0.5]}}}, "in_rev-vdW-DF2": {"apart": {"Al(EtCp)I*": "Al to 4 Al; C to 1 Al (×2); I to 1 Al", "Al(EtCp)*": "Al to 4 Al", "I*": "I to 2 Al"}, "along_the_path": {"before": {"eV_against_the_top_on_the_structures_mesh": -0.01, "parting_Al1–I18_Å": 2.84, "bonded": "Al to 4 Al; C to 1 Al (×2); I to 1 Al"}, "top": {"eV_against_the_top_on_the_structures_mesh": 0.0, "parting_Al1–I18_Å": 3.05, "bonded": "Al to 4 Al; C to 1 Al (×2); I to 2 Al"}, "after": {"eV_against_the_top_on_the_structures_mesh": -0.13, "parting_Al1–I18_Å": 4.22, "bonded": "Al to 4 Al; C to 1 Al (×2); I to 2 Al"}}, "at_the_top": {"bonds_to_the_slab_Å": {"Al1–Al(s)": [2.68, 2.7, 2.72, 2.73], "C14–Al(s)": [2.11], "C16–Al(s)": [2.1], "I18–Al(s)": [2.84, 3.17]}, "own_bonds_Å": {"C2–C6": 1.53, "C6–C9": 1.5, "C9–C10": 1.36, "Al1–C12": 1.99, "C10–C12": 1.48, "Al1–C14": 2.54, "C12–C14": 1.55, "C9–C16": 1.5, "C14–C16": 1.55, "Al1–I18": 3.05}, "bader_charge_e": -1.79, "bader_charges_e": {"Al1": 0.75, "C2": 0.03, "C6": 0.05, "C9": -0.05, "C10": -0.06, "C12": -0.58, "C14": -0.61, "C16": -0.56, "I18": -0.7}, "work_function_eV": {"clean": 3.87, "with_it": 3.95}, "largest_move_of_a_slab_atom_Å": 0.41, "wavenumbers_cm-1": "7i 40 44 78 81 85 119 141 163 166 199 219 245 301 345 411 451 561 601 630 726 749 804 812 861 876 908 940 953 980 1013 1038 1051 1120 1175 1191 1209 1229 1287 1308 1354 1398 1438 1444 1561 2779 2856 2921 2924 2941 2958 2989 3009 3074", "structure_Å": "Al1 0.00 0.00 1.94; C2 5.75 1.87 3.72; H3 6.81 1.60 3.83; H4 5.36 2.18 4.70; H5 5.70 2.74 3.05; C6 4.94 0.70 3.15; H7 5.39 0.42 2.17; H8 5.05 -0.19 3.79; C9 3.49 1.01 2.97; C10 2.46 0.33 3.54; H11 2.59 -0.55 4.17; C12 1.14 0.95 3.26; H13 0.59 1.27 4.16; C14 1.46 2.06 2.23; H15 0.93 3.00 2.46; C16 3.00 2.19 2.19; H17 3.33 3.15 2.66; I18 -0.99 -2.79 2.66; Al(s) -1.72 1.02 0.15; Al(s) 1.60 -0.95 -0.02; Al(s) 1.01 1.81 0.18; Al(s) -1.03 -1.68 0.05; Al(s) 3.75 2.42 0.25; Al(s) -0.43 -4.51 0.07"}}, "run_times": ["a search for a fragment's poses with the learned potential PET-MAD (108 atoms): 1,800 s on 16 vCPUs (Intel Xeon).", "a search for a step's saddles with the learned potential PET-MAD (108 atoms): 955 s on 16 vCPUs (AMD EPYC).", "rev-vdW-DF2 search for a saddle and its ends in our DFT code, with the learned potential PET-MAD choosing the steps, 2 runs (108 atoms): 493 to 912 s each on 16 vCPUs (Intel Xeon).", "rev-vdW-DF2 relaxation of a slab in our DFT code (90 atoms): 31 s on 16 vCPUs (AMD EPYC).", "rev-vdW-DF2 single point on a slab in our DFT code, with a search for lower electronic states, 3 runs (90 to 108 atoms): 22 to 587 s each on 16 vCPUs (AMD EPYC, Intel Xeon).", "r²SCAN+rVV10 single point on a slab in our DFT code, with a search for lower electronic states, 2 runs (90 to 108 atoms): 209 to 211 s each on 16 vCPUs (AMD EPYC, Intel Xeon).", "optB88-vdW single point on a slab in our DFT code, with a search for lower electronic states, 2 runs (90 to 108 atoms): 94 to 123 s each on 16 vCPUs (AMD EPYC, Intel Xeon).", "RPBE single point on a slab in our DFT code, with a search for lower electronic states, 2 runs (90 to 108 atoms): 85 to 205 s each on 16 vCPUs (Intel Xeon).", "searches for saddles and their ends with a learned potential, and not DFT (108 atoms): 23 s on one shared H100.", "rev-vdW-DF2 force constants of an adsorbate by finite differences in our DFT code, 3 runs (108 atoms): 597 to 1,676 s each on 16 vCPUs (AMD EPYC, Intel Xeon)."]}